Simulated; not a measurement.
{"formula": "Ba4Ga(CN2)N3", "space_group": "P2_1/c", "property": "refractive index and optical absorption", "method": {"name": "r²SCAN by independent particles, moved to HSE06's gap, without excitons, local fields, phonons or spin–orbit coupling", "program": "dft", "known_error": "In our tests on 54 crystals with direct gaps over 1.2 eV, it missed the refractive index measured below the gap by 3% on average, while Abbe numbers were about a quarter too high, and absorption near the edge was often only half the measured."}, "notes": ["Local fields, which are strong in a molecule or a molecular ion, would lower the index most along its bonds, and can halve the birefringence.", "The onsets share the error of HSE06's gap. In our tests on 150 semiconductors to which it gave 1 to 4 eV, HSE06 missed the measured gap by 0.3 eV on average, and was up to about 1 eV too narrow in ionic ones.", "Coordinates of k are in the reciprocal axes of the conventional cell.", "The remaining notes are on the crystal's structure and ground state.", "The gap in r²SCAN is typically 20 to 30% too narrow, by our tests."], "structure": {"cell": {"a": 14.067, "b": 7.936, "c": 7.853, "beta": 98.07}, "sites": [["Ba", "4e", 0.0362, 0.2512, 0.4946], ["Ba", "4e", 0.172, 0.5539, 0.782], ["Ba", "4e", 0.3308, 0.1645, 0.6602], ["Ba", "4e", 0.3595, 0.6781, 0.5155], ["Ga", "4e", 0.1493, 0.5209, 0.29], ["C", "4e", 0.4495, 0.0477, 0.298], ["N", "4e", 0.0143, 0.5202, 0.2675], ["N", "4e", 0.2209, 0.6474, 0.1454], ["N", "4e", 0.2231, 0.1317, 0.9455], ["N", "4e", 0.3765, 0.5017, 0.8534], ["N", "4e", 0.4836, 0.6015, 0.2712]], "relaxed_in": "r²SCAN", "starting_structure": "a guess, made by putting other elements into another crystal's structure, and relaxing or resizing it with learned potentials"}, "values": {"refractive_index_at_long_wavelengths": 2.3, "electronic_permittivity": 5.28, "refractive_index_at_589_nm": 2.46, "refractive_index_at_589_nm_by_polarisation": {"at 27° from c": 2.4, "along b": 2.43, "at 19° from a": 2.53}, "birefringence_at_long_wavelengths": 0.135, "birefringence_at_589_nm": 0.138, "abbe_number": null, "onset_of_direct_absorption_at_1_per_μm_eV": 2.77, "onset_above_band_gap_eV": 0.24, "onset_of_direct_absorption_at_10_per_μm_eV": 3.35, "direct_absorption_at_589_nm_per_μm": 0, "efficiency_of_an_ideal_solar_cell_0.5_μm_thick_by_direct_absorption_percent": 7.2}, "ground_state": {"method": "r²SCAN", "program": "dft", "energy_above_hull_meV_per_atom": 0, "magnetic_order": "none"}, "notes_on_the_results": {"notes": ["Every transition is moved up by 0.65 eV, which makes the least direct gap 2.56 eV, as in HSE06. The band gap in HSE06 is 2.53 eV, and without phonons nothing is absorbed between the two.", "The transition across r²SCAN's least direct gap, at a point near k = (0, 0.09, 0), is forbidden or nearly so: its Kane energy 2|p|²/m is under 0.01 eV. The first transition at that point whose mean Kane energy is 1 eV or more lies 1.37 eV higher.", "Some polarisation reaches 1 per μm at 2.74 eV, and at 2.88 eV all of them do, a spread of 0.14 eV. The first polarisation lies at 38° from c and the last at 36° from c, 75° apart.", "Up to 10 eV, the mean ε₂, smoothed by 0.1 eV, has a peak of 6.0 at 5.7 eV.", "The mean index rises by 0.1621 from 656 to 486 nm, for an Abbe number of 9.0, which doesn't count, since the crystal absorbs at or near those wavelengths.", "Sunlight (AM1.5G) offers 5.8 mA/cm² above the band gap of 2.53 eV, of which a film 500 nm thick on a mirror, with no reflection at its front, absorbs 3.5. With only the radiative loss of a perfect absorber with that gap, a film's efficiency would be 7.2%."]}, "run_times": {"this_property": ["HSE06 single point with band energies (44 atoms, 12 k-points, bands at 8 k-points): 55 s on 32 vCPUs (AMD EPYC).", "r²SCAN single point with independent-particle optics (44 atoms, 24 k-points, 12-point k-mesh for the optics, 411 bands, k·p interpolation between the k-points): 68 s on 16 vCPUs (AMD EPYC).", "r²SCAN single point with independent-particle optics (44 atoms, 24 k-points, 1 k-point for the optics, 149 empty bands): 45 s on 16 vCPUs (AMD EPYC).", "Together these used 59 vCPU-minutes."]}}